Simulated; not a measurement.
{"formula": "Pb3UO6", "space_group": "Pnma", "property": "refractive index and optical absorption", "method": {"name": "r²SCAN by independent particles, moved to HSE06's gap, without excitons, local fields, phonons or spin–orbit coupling", "program": "dft", "known_error": "In our tests on 54 crystals with direct gaps over 1.2 eV, it missed the refractive index measured below the gap by 3% on average, while Abbe numbers were about a quarter too high, and absorption near the edge was often only half the measured."}, "notes": ["With an empty 5f shell, the real absorption can begin far under HSE06's gap. UO₃'s begins about 1 eV under it (Wei et al., Chem. Sci. 16, 6744, 2025), and uranyl salts absorb from 2.5 eV (Skrodzki et al., Sci. Rep. 8, 11629, 2018), though our HSE06 gives UO₂F₂ a gap of 5.0 eV. If p, d or f levels of Pb and uranium form a band edge, spin–orbit coupling mixes them, which can brighten a weak or forbidden transition, though not one that parity forbids, and can shrink the spread between polarisations. r²SCAN misplaces the f levels of uranium, so the transitions from or to them are unreliable.", "The onsets share the error of HSE06's gap. In our three tests on gaps that end in an empty f level, HSE06 without spin–orbit coupling lay 0 to 1.1 eV above the measured optical gap.", "The remaining notes are on the crystal's structure and ground state.", "Where empty 5f levels set the gap, that in r²SCAN can be far narrower than a hybrid functional's, and we haven't tested it against measurement.", "With spin–orbit coupling a gap in r²SCAN is usually too narrow, so it needn't be nearer the real one than the gap without."], "caution": "The crystal's structure or ground state is in some doubt; see the notes after the results.", "structure": {"cell": {"a": 13.762, "b": 8.231, "c": 12.447}, "sites": [["Pb", "4c", 0.0028, 0.25, 0.0145], ["Pb", "4c", 0.0341, 0.25, 0.5259], ["Pb", "4c", 0.1794, 0.25, 0.7624], ["Pb", "4c", 0.3515, 0.25, 0.2314], ["Pb", "8d", 0.2315, 0.5304, 0.0059], ["U", "8d", 0.0869, 0.5022, 0.2598], ["O", "4c", 0.0391, 0.25, 0.2258], ["O", "4c", 0.2007, 0.25, 0.5851], ["O", "4c", 0.3466, 0.25, 0.415], ["O", "4c", 0.3691, 0.25, 0.7913], ["O", "8d", 0.0519, 0.0582, 0.7059], ["O", "8d", 0.0685, 0.5515, 0.0986], ["O", "8d", 0.1101, 0.0543, 0.4186], ["O", "8d", 0.2295, 0.0385, 0.2258]], "relaxed_in": "r²SCAN", "starting_structure": "a measured one from the Crystallography Open Database"}, "values": {"refractive_index_at_long_wavelengths": 2.26, "electronic_permittivity": 5.12, "refractive_index_at_589_nm": 2.36, "refractive_index_at_589_nm_by_polarisation": {"along a": 2.38, "along b": 2.29, "along c": 2.4}, "birefringence_at_long_wavelengths": 0.092, "birefringence_at_589_nm": 0.107, "abbe_number": 18, "onset_of_direct_absorption_at_1_per_μm_eV": 3.27, "onset_above_band_gap_eV": 0.43, "onset_of_direct_absorption_at_10_per_μm_eV": 3.99, "direct_absorption_at_589_nm_per_μm": 0, "efficiency_of_an_ideal_solar_cell_0.5_μm_thick_by_direct_absorption_percent": 2.7}, "ground_state": {"method": "r²SCAN", "program": "dft", "energy_above_hull_meV_per_atom": 0, "magnetic_order": "none"}, "notes_on_the_results": {"notes": ["Every transition is moved up by 1.14 eV, which makes the least direct gap 2.85 eV, as in HSE06. That is also its band gap.", "The transition across r²SCAN's least direct gap, at Γ, is forbidden or nearly so: its Kane energy 2|p|²/m is under 0.01 eV. The first transition at that point whose mean Kane energy is 1 eV or more lies 1.90 eV higher.", "Direct absorption that is under 1 per μm, but can still matter in a thick piece, begins at the least direct gap of 2.85 eV.", "Some polarisation reaches 1 per μm at 3.21 eV, and at 3.42 eV all of them do, a spread of 0.21 eV. By axis, it is first reached at 3.27 eV along a, 3.42 eV along b and 3.21 eV along c. In between, the strongest absorption falls back to 1.7 per μm, at 3.36 eV.", "Up to 10 eV, the mean ε₂, smoothed by 0.1 eV, has a peak of 7.8 at 7.4 eV.", "Sunlight (AM1.5G) offers 2.8 mA/cm² above the band gap of 2.85 eV, of which a film 500 nm thick on a mirror, with no reflection at its front, absorbs 1.2. With only the radiative loss of a perfect absorber with that gap, a film's efficiency would be 2.7%.", "Spin–orbit coupling, which is left out, narrows the band gap by 0.21 eV, and may move the onsets by as much. The Abbe number would be lower, with the edge so near to blue light.", "The remaining notes are on the crystal's structure and ground state.", "The ground state's band edges weren't searched for again with spin–orbit coupling, so its gap with that may be too wide."]}, "run_times": {"this_property": ["HSE06 single point (80 atoms, 4 k-points): 11 min on 32 vCPUs (Intel Xeon).", "r²SCAN single point with independent-particle optics (80 atoms, 12 k-points, 6-point k-mesh for the optics, 742 bands, k·p interpolation between the k-points): 3.6 min on 16 vCPUs (Intel Xeon).", "r²SCAN single point with independent-particle optics (80 atoms, 12 k-points, 1 k-point for the optics, 216 empty bands): 6.3 min on 16 vCPUs (Intel Xeon).", "Together these used 8.4 vCPU-hours."]}}